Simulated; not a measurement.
{"material": "Hf0.5Zr0.5O2 with Be on 3.12% of the cation sites and compensating vacancies on 1.56% of the O sites, as a (001) film at +2% biaxial strain", "series": ["Hf0.5Zr0.5O2 with 1 X on cation sites and 1 anion vacancy, in a cell of 32 formula units, as a (001) film at +2% strain: the element X changes", "Hf0.5Zr0.5O2 with 1 Be on cation sites and 1 anion vacancy, in a cell of 32 formula units, as a (001) film: the strain changes", "Fluorite oxides with 1 Be on cation sites and 1 anion vacancy, in a cell of 32 formula units, as a (001) film at +2% strain: the host changes"], "method": "Plane-wave PAW DFT in our DFT code, with static nuclei, in a neutral periodic cell of 32 formula units, Zr16Hf15BeO63. Structures were searched with the learned potential PET-MAD, which also proposed the steps, and relaxed on r²SCAN+rVV10's forces at the k-point (¼, ¼, ¼). Values in r²SCAN, PBEsol and LDA are each relaxed again in that functional, on its own lattice, and HSE06's are single points on the r²SCAN+rVV10 structures. Energies, gaps and charges are taken on four k-points that include Γ, after a search for lower electronic states, which also tries spin in the main method, and in the others if the gap is narrow. A gap is between the last filled and the first empty level there, a defect's included. The smooth cutoff is centred at 570 eV, or 510 eV in HSE06. The film is a bulk cell with no surfaces, whose plane is held at this strain from the same composition's stress-free polar phase (positive is tensile). It can stretch and shear out of that plane. The polar phase's long axis is a, its polar and spacer layers alternate along b, and its polar axis is c. Space groups are those of the pure oxides. Each phase was tested for a plateau by relaxing its atoms further, towards 0.001 eV/Å, and then its cell if they moved, and any fall of over 0.5 meV per formula unit was kept. The cations are in one fixed quasi-random arrangement. Coordinations are Hoppe's effective ones, with their weighted bond lengths. PET-MAD tried each compensating vacancy or guest anion on each site in turn, separately in each stress-free phase. The search for the tetragonal phase leans against forms in which Hf and Zr lose their eighth bond, and of two searches for a sevenfold phase, one that keeps it whole is preferred to one that half collapses. Each rival phase is clamped to the same plane, in the lowest of the orientations that fit it best. The polar phase has the film's named orientation, and is listed again in its own lowest one, which is the fair match for its rivals. Lattices are in the first one's axes. The orientations that are tried follow the pure phase's shape and symmetry, so with dopants or vacancies an untried one can lie lower. The other methods keep the main one's orientations, which needn't be their lowest, as the functionals differ in how far they favour a denser one. A phase that wasn't found may last in an orientation that fits less well. Two cells' levels are lined up by the mean electrostatic potential at their O atoms. There is no vibrational, surface or interface energy.", "known_errors": ["The checks against measurements give mean differences, for r²SCAN+rVV10 unless another method is named. Our marks were set beforehand. A value's is in brackets, and changes between compositions or stresses have to be within 50% of their size, with 80% going the right way.", "The polar phase's lattice constants, against measured ones of HfO2 with Ce, Y or Zr and of ZrO2: 0.6% off on 16 values (mark 1%). This met our marks.", "The HSE06 gap, against a film of Hf0.5Zr0.5O2: 6% too high on 1 value (mark 10%). This met our marks.", "The tetragonal phase's energy over the monoclinic's at 0 K, against the heats of that change in hot HfO2 and ZrO2: 28% too high on 2 values (mark 30%); the change is 98% off. This missed our marks.", "Whether the dopants with which one lab found a high remanent polarisation (Y, La, Sr, Ba, Nd, Sm and Er) favour polar over monoclinic HfO2, at 6.25%, more than those with a low one (Al, Ga, In, Mg, Co and Ni): 42 of 42 pairs go the right way. This met our marks. The order within either group wasn't tested.", "Which way HfO2's phases move with more Y, Sr, Ba, Mg or Ce, against experiment: 5 of 6 go the right way. This met our marks. The wrong one is Mg's.", "Other dopants weren't checked, nor the effects of vacancies or strain.", "VASP's r²SCAN+rVV10 differs by 6% on 23 energies (of 36 meV per formula unit on average).", "In undoped crystals, on 33 energies (of 47 meV per formula unit on average), the differences from the RPA are 6% for r²SCAN+rVV10, 33% for r²SCAN, 13% for PBEsol, 35% for LDA and 50% for HSE06.", "A doped cell's stress-free phases are searched twice, the second time harder. So a lower form may remain.", "Another quasi-random arrangement of the dopants changed 84 energies between phases by 24% on average, and 28 meV per formula unit at most."], "doubts": ["Some of these results are doubtful; see the notes after them."], "energy_over_the_polar_phase_meV_per_formula_unit": {"monoclinic (P2₁/c)": {"r²SCAN+rVV10": -71.2, "r²SCAN": -86.0, "PBEsol": -86.1, "LDA": -76.3, "HSE06": -93.4, "methods_agree_on_the_sign": "yes"}, "antipolar orthorhombic (Pbca)": {"r²SCAN+rVV10": -21.7, "r²SCAN": -15.5, "PBEsol": -19.4, "LDA": -23.5, "HSE06": -10.4, "methods_agree_on_the_sign": "yes"}, "tetragonal (P4₂/nmc)": {"r²SCAN+rVV10": 18.2, "r²SCAN": -21.4, "PBEsol": -26.5, "LDA": 17.5, "HSE06": 16.4, "methods_agree_on_the_sign": "no"}, "best-oriented polar": {"r²SCAN+rVV10": -16.0, "r²SCAN": -15.9, "PBEsol": -14.8, "LDA": -14.6, "HSE06": -14.8, "methods_agree_on_the_sign": "yes"}}, "lowest_of_these": {"r²SCAN+rVV10": "monoclinic", "r²SCAN": "monoclinic", "PBEsol": "monoclinic", "LDA": "monoclinic", "HSE06": "monoclinic"}, "changes": {"from": "Hf0.5Zr0.5O2 with Be on 3.12% of the cation sites and compensating vacancies on 1.56% of the O sites, as a (001) film at 0% biaxial strain", "the monoclinic (P2₁/c) phase's energy over that of the polar phase in the film's named orientation, in meV per formula unit": {"r²SCAN+rVV10": -35.0, "r²SCAN": -37.6, "PBEsol": -34.9, "LDA": -35.1, "HSE06": -38.3, "methods_agree_on_the_sign": "yes"}, "the antipolar orthorhombic (Pbca) phase's energy over that of the polar phase in the film's named orientation, in meV per formula unit": {"r²SCAN+rVV10": -16.2, "r²SCAN": -14.4, "PBEsol": -15.3, "LDA": -16.7, "HSE06": -13.5, "methods_agree_on_the_sign": "yes"}, "the tetragonal (P4₂/nmc) phase's energy over that of the polar phase in the film's named orientation, in meV per formula unit": {"r²SCAN+rVV10": -2.1, "r²SCAN": -43.6, "PBEsol": -44.5, "LDA": 5.5, "HSE06": -5.4, "methods_agree_on_the_sign": "no", "note": "In the other case the tetragonal cell has lost many of its eighth bonds."}, "the best-oriented polar phase's energy over that of the polar phase in the film's named orientation, in meV per formula unit": {"r²SCAN+rVV10": -16.0, "r²SCAN": -15.9, "PBEsol": -14.8, "LDA": -14.6, "HSE06": -14.8, "methods_agree_on_the_sign": "yes"}, "the polar phase's gap, in eV": {"r²SCAN+rVV10": -0.09, "r²SCAN": -0.07, "PBEsol": -0.06, "LDA": -0.08, "HSE06": -0.09, "methods_agree_on_the_sign": "yes"}, "the polar phase's last filled and first empty levels, in eV": {"HSE06": [0.0, -0.08]}}, "phases": {"polar orthorhombic (Pca2₁)": {"search": "PET-MAD relaxed 17 starts, of which 17 kept this phase, and r²SCAN+rVV10 refined 1.", "r²SCAN+rVV10": {"a_b_c_A": [5.349, 5.139, 5.024], "angles_deg": [89.9, 90.3, 90.0], "volume_per_cation_site_A3": 34.52, "by_element": {"Be": {"coordination": 3.0, "bond_A": 1.57, "bader_charge_e": 1.76}, "Hf": {"coordination": 6.5, "bond_A": 2.138, "bader_charge_e": 2.73}, "Zr": {"coordination": 6.5, "bond_A": 2.152, "bader_charge_e": 2.69}, "O": {"coordination": 3.2, "bond_A": 2.117, "bader_charge_e": -1.36}}, "mean_anion_shifts_from_fluorite_A": {"tetragonal_along_a": 0.372, "polar_along_c": 0.213, "antipolar_along_c": 0.259}, "mean_stress_in_the_plane_GPa": 8.0, "rms_shift_from_the_pure_phase_A": 0.16}, "r²SCAN": {"a_b_c_A": [5.366, 5.15, 5.041], "angles_deg": [89.9, 90.3, 90.0]}, "PBEsol": {"a_b_c_A": [5.342, 5.133, 5.014], "angles_deg": [89.9, 90.3, 90.0]}, "LDA": {"a_b_c_A": [5.294, 5.095, 4.967], "angles_deg": [89.9, 90.2, 90.0]}, "gap_eV": {"r²SCAN+rVV10": 4.17, "r²SCAN": 4.25, "PBEsol": 3.78, "LDA": 3.72, "HSE06": 5.35}, "lowest_sites_found": [{"what": "anion vacancy", "bonded_sites": ["Be", "Hf", "Zr"], "nearest_dopant_A": 2.1}]}, "monoclinic (P2₁/c)": {"search": "PET-MAD relaxed 20 starts, of which 20 kept this phase, and r²SCAN+rVV10 refined 3.", "r²SCAN+rVV10": {"a_b_c_A": [5.349, 5.139, 5.126], "angles_deg": [90.1, 99.4, 90.0], "volume_per_cation_site_A3": 34.75, "by_element": {"Be": {"coordination": 3.0, "bond_A": 1.572, "bader_charge_e": 1.76}, "Hf": {"coordination": 6.6, "bond_A": 2.121, "bader_charge_e": 2.72}, "Zr": {"coordination": 6.6, "bond_A": 2.135, "bader_charge_e": 2.68}, "O": {"coordination": 3.3, "bond_A": 2.102, "bader_charge_e": -1.36}}, "mean_stress_in_the_plane_GPa": -0.1}, "r²SCAN": {"a_b_c_A": [5.366, 5.15, 5.138], "angles_deg": [90.1, 99.4, 90.0]}, "PBEsol": {"a_b_c_A": [5.342, 5.133, 5.121], "angles_deg": [90.1, 99.7, 90.0]}, "LDA": {"a_b_c_A": [5.294, 5.095, 5.081], "angles_deg": [90.1, 99.7, 90.0]}, "gap_eV": {"r²SCAN+rVV10": 4.12, "r²SCAN": 4.18, "PBEsol": 3.67, "LDA": 3.62, "HSE06": 5.26}, "last_filled_and_first_empty_levels'_shifts_from_the_polar_phase_eV": {"HSE06": [0.04, -0.05]}, "lowest_sites_found": [{"what": "anion vacancy", "bonded_sites": ["Be", "Hf", "Zr"], "nearest_dopant_A": 2.0}]}, "antipolar orthorhombic (Pbca)": {"search": "PET-MAD relaxed 18 starts, of which 18 kept this phase, and r²SCAN+rVV10 refined 1.", "r²SCAN+rVV10": {"a_b_c_A": [5.349, 5.139, 4.936], "angles_deg": [89.6, 89.7, 90.0], "volume_per_cation_site_A3": 33.92, "by_element": {"Be": {"coordination": 3.0, "bond_A": 1.567, "bader_charge_e": 1.75}, "Hf": {"coordination": 6.7, "bond_A": 2.139, "bader_charge_e": 2.73}, "Zr": {"coordination": 6.7, "bond_A": 2.157, "bader_charge_e": 2.69}, "O": {"coordination": 3.3, "bond_A": 2.117, "bader_charge_e": -1.36}}, "mean_stress_in_the_plane_GPa": 6.1}, "r²SCAN": {"a_b_c_A": [5.366, 5.15, 4.951], "angles_deg": [89.6, 89.7, 90.0]}, "PBEsol": {"a_b_c_A": [5.342, 5.133, 4.929], "angles_deg": [89.6, 89.7, 90.0]}, "LDA": {"a_b_c_A": [5.294, 5.095, 4.888], "angles_deg": [89.6, 89.7, 90.0]}, "gap_eV": {"r²SCAN+rVV10": 4.38, "r²SCAN": 4.38, "PBEsol": 3.85, "LDA": 3.85, "HSE06": 5.49}, "last_filled_and_first_empty_levels'_shifts_from_the_polar_phase_eV": {"HSE06": [-0.11, 0.03]}, "lowest_sites_found": [{"what": "anion vacancy", "bonded_sites": ["Be", "Hf", "Hf"], "nearest_dopant_A": 2.0}]}, "tetragonal (P4₂/nmc)": {"search": "PET-MAD relaxed 25 starts, of which 25 kept this phase, and r²SCAN+rVV10 refined 3.", "r²SCAN+rVV10": {"a_b_c_A": [5.349, 5.139, 5.027], "angles_deg": [89.5, 92.5, 90.0], "volume_per_cation_site_A3": 34.51, "by_element": {"Be": {"coordination": 3.8, "bond_A": 1.659, "bader_charge_e": 1.76}, "Hf": {"coordination": 6.1, "bond_A": 2.12, "bader_charge_e": 2.73}, "Zr": {"coordination": 6.1, "bond_A": 2.136, "bader_charge_e": 2.69}, "O": {"coordination": 3.0, "bond_A": 2.107, "bader_charge_e": -1.36}}, "mean_stress_in_the_plane_GPa": 6.5, "rms_shift_from_the_pure_phase_A": 0.28, "share_of_Hf_and_Zr_with_eight_bonds_of_those_that_vacancies_allow": 0.29}, "r²SCAN": {"a_b_c_A": [5.366, 5.15, 5.125], "angles_deg": [89.7, 98.6, 90.0]}, "PBEsol": {"a_b_c_A": [5.342, 5.133, 5.11], "angles_deg": [89.7, 98.9, 90.0]}, "LDA": {"a_b_c_A": [5.294, 5.095, 4.974], "angles_deg": [89.4, 92.4, 90.0]}, "gap_eV": {"r²SCAN+rVV10": 4.54, "r²SCAN": 4.59, "PBEsol": 4.05, "LDA": 4.09, "HSE06": 5.71}, "last_filled_and_first_empty_levels'_shifts_from_the_polar_phase_eV": {"HSE06": [-0.14, 0.22]}, "lowest_sites_found": [{"what": "anion vacancy", "bonded_sites": ["Be", "Hf", "Hf", "Zr"], "nearest_dopant_A": 2.1}]}, "non-polar orthorhombic (Pbcn)": {"search": "PET-MAD relaxed 2 starts, of which 0 kept this phase, and r²SCAN+rVV10 refined 1.", "not_found": "In r²SCAN+rVV10 it relaxed to a structure nearer to the polar phase. It ended 0.17 Å rms from the pure polar phase, with 1 atom over 0.7 Å from its sites, and 13% of the way to the Pbcn phase. That end lies at -6.9 meV per formula unit from the polar phase."}, "best-oriented polar": {"search": "PET-MAD relaxed 18 starts, of which 18 kept this phase, and r²SCAN+rVV10 refined 3.", "r²SCAN+rVV10": {"a_b_c_A": [5.349, 5.139, 4.985], "angles_deg": [89.9, 89.7, 90.0], "volume_per_cation_site_A3": 34.26, "by_element": {"Be": {"coordination": 3.0, "bond_A": 1.564, "bader_charge_e": 1.76}, "Hf": {"coordination": 6.6, "bond_A": 2.133, "bader_charge_e": 2.73}, "Zr": {"coordination": 6.5, "bond_A": 2.149, "bader_charge_e": 2.69}, "O": {"coordination": 3.2, "bond_A": 2.112, "bader_charge_e": -1.36}}, "mean_stress_in_the_plane_GPa": 5.4}, "r²SCAN": {"a_b_c_A": [5.366, 5.15, 5.0], "angles_deg": [89.9, 89.7, 90.0]}, "PBEsol": {"a_b_c_A": [5.342, 5.133, 4.977], "angles_deg": [89.9, 89.7, 90.0]}, "LDA": {"a_b_c_A": [5.294, 5.095, 4.935], "angles_deg": [89.9, 89.7, 90.0]}, "gap_eV": {"r²SCAN+rVV10": 4.27, "r²SCAN": 4.34, "PBEsol": 3.86, "LDA": 3.81, "HSE06": 5.45}, "last_filled_and_first_empty_levels'_shifts_from_the_polar_phase_eV": {"HSE06": [-0.04, 0.05]}}}, "r²SCAN+rVV10_structure_of_the_polar_phase": {"cell_A": [[10.698, 0.0, 0.0], [0.0, 10.277, 0.0], [-0.045, 0.022, 10.047]], "fractional_positions": {"Be": "0.0240 0.0328 0.0997", "Hf": "0.0164 0.0096 0.4931; 0.9856 0.2386 0.7504; 0.0182 0.5035 0.4958; 0.9831 0.7408 0.2479; 0.2649 0.2407 0.4977; 0.2682 0.7446 0.4974; 0.4820 0.2432 0.2488; 0.4851 0.2407 0.7463; 0.5104 0.5043 0.9971; 0.5159 0.5064 0.4995; 0.4819 0.7395 0.2474; 0.7382 0.0106 0.7452; 0.7671 0.2407 0.9945; 0.7661 0.2409 0.4970; 0.7475 0.7361 0.0066", "Zr": "0.9849 0.2479 0.2477; 0.0149 0.5121 0.9965; 0.9924 0.7365 0.7297; 0.2380 0.0053 0.2478; 0.2285 0.0086 0.7535; 0.2629 0.2395 0.9924; 0.2351 0.5083 0.2453; 0.2359 0.5037 0.7485; 0.2624 0.7461 0.9932; 0.5167 0.0083 0.9961; 0.5154 0.0088 0.4968; 0.4849 0.7438 0.7462; 0.7381 0.0064 0.2438; 0.7336 0.5021 0.2502; 0.7367 0.5053 0.7500; 0.7646 0.7441 0.4977", "O": "0.1349 0.1354 0.1208; 0.1128 0.1427 0.3702; 0.1357 0.1386 0.6161; 0.1285 0.1643 0.8621; 0.0662 0.4115 0.1735; 0.1809 0.4058 0.4242; 0.0681 0.4069 0.6735; 0.1851 0.4166 0.9310; 0.1338 0.6475 0.1219; 0.1105 0.6401 0.3716; 0.1397 0.6408 0.6189; 0.1082 0.6440 0.8687; 0.0634 0.9108 0.1801; 0.1829 0.9069 0.4237; 0.0674 0.9062 0.6678; 0.1799 0.8997 0.9143; 0.3904 0.1082 0.1220; 0.3617 0.1103 0.3720; 0.3898 0.1123 0.6201; 0.3676 0.1052 0.8717; 0.3150 0.3398 0.1770; 0.4313 0.3439 0.4244; 0.3182 0.3416 0.6733; 0.4304 0.3424 0.9205; 0.3864 0.6049 0.1225; 0.3610 0.6104 0.3721; 0.3897 0.6089 0.6203; 0.3612 0.6100 0.8709; 0.3187 0.8415 0.1729; 0.4321 0.8440 0.4205; 0.3206 0.8441 0.6706; 0.4366 0.8421 0.9242; 0.6427 0.1384 0.1197; 0.6118 0.1416 0.3700; 0.6390 0.1437 0.6211; 0.6116 0.1411 0.8710; 0.5657 0.4037 0.1726; 0.6800 0.4056 0.4250; 0.5686 0.4081 0.6763; 0.6824 0.4088 0.9267; 0.6307 0.6367 0.1267; 0.6093 0.6406 0.3745; 0.6411 0.6399 0.6251; 0.6083 0.6389 0.8767; 0.5721 0.9000 0.1701; 0.6836 0.9077 0.4221; 0.5718 0.9079 0.6729; 0.6958 0.9062 0.9216; 0.8968 0.1062 0.1182; 0.8625 0.1096 0.3696; 0.8890 0.1085 0.6170; 0.8533 0.1249 0.8597; 0.8171 0.3396 0.1734; 0.9290 0.3449 0.4221; 0.8174 0.3453 0.6689; 0.9282 0.3548 0.9176; 0.8818 0.6071 0.1209; 0.8606 0.6104 0.3711; 0.8910 0.6052 0.6195; 0.8626 0.6432 0.8721; 0.8212 0.8410 0.1660; 0.9321 0.8424 0.4228; 0.8245 0.8449 0.6764"}}, "notes_on_the_results": {"doubts": ["The cell that is listed as tetragonal is so only on average. It has distorted with the cell's own period, and only 29% of the Hf and Zr that could have eight bonds keep them. An undistorted tetragonal phase would lie higher."]}, "run_times": ["one phase's search with PET-MAD, and its r²SCAN+rVV10 relaxations in our DFT code, 10 runs (95 atoms): 576 to 2,629 s each on 8 vCPUs (AMD EPYC).", "tighter r²SCAN+rVV10 relaxations of the phases in our DFT code, 6 runs (95 atoms): 58 to 116 s each on 8 vCPUs (AMD EPYC, AMD EPYC 9755, Intel Xeon 6975P-C).", "one phase's r²SCAN+rVV10 relaxations in our DFT code as a clamped film, with starts and steps from PET-MAD, 6 runs (95 atoms): 108 to 518 s each on 8 vCPUs (AMD EPYC, AMD EPYC 9755, Intel Xeon).", "r²SCAN+rVV10 single points in our DFT code, with a search for lower electronic states and Bader charges (95 atoms): 2,550 s on 8 vCPUs (AMD EPYC 9755).", "the phases, bands and saddle relaxed again in r²SCAN, in our DFT code, with steps from PET-MAD (95 atoms): 1,712 s on 8 vCPUs (AMD EPYC 9755).", "tighter r²SCAN relaxations of the phases in our DFT code (95 atoms): 400 s on 8 vCPUs (AMD EPYC 9755).", "r²SCAN single points in our DFT code, with a search for lower electronic states (95 atoms): 956 s on 8 vCPUs (AMD EPYC 9755).", "the phases, bands and saddle relaxed again in PBEsol, in our DFT code, with steps from PET-MAD (95 atoms): 1,790 s on 8 vCPUs (AMD EPYC 9755).", "tighter PBEsol relaxations of the phases in our DFT code (95 atoms): 367 s on 8 vCPUs (AMD EPYC 9755).", "PBEsol single points in our DFT code, with a search for lower electronic states (95 atoms): 190 s on 8 vCPUs (AMD EPYC 9755).", "the phases, bands and saddle relaxed again in LDA, in our DFT code, with steps from PET-MAD (95 atoms): 1,282 s on 8 vCPUs (AMD EPYC 9755).", "tighter LDA relaxations of the phases in our DFT code (95 atoms): 209 s on 8 vCPUs (AMD EPYC 9755).", "LDA single points in our DFT code, with a search for lower electronic states (95 atoms): 173 s on 8 vCPUs (AMD EPYC 9755).", "HSE06 single points in our DFT code, with a search for lower electronic states, 2 runs (95 atoms): 36 to 90 s each on one H100."]}